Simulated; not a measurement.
{"formula": "CoIr", "space_group": "Pmmn", "property": "electric field gradients and quadrupole couplings", "method": {"name": "r²SCAN", "program": "dft", "known_error": "These runs use the DFT code's usual PAW data, as the ground state did."}, "notes": ["The gradients are for atoms at rest. Vzz is the tensor's principal value of largest size. A coupling is the size of eQVzz/h, for the isotope's tabulated quadrupole moment Q (Stone, IAEA, INDC(NDS)-0833, 2021).", "Spin–orbit coupling is left out, which can move the gradients at and beside Ir. In our tests it moved some heavy elements' by next to nothing, and Bi's in Bi₂Se₃ by over half.", "The gradients are those of the magnetic state, whose order, uneven filling of the orbitals or slight distortion can give a site a gradient or an asymmetry that the structure's symmetry forbids. Where it makes a site's atoms differ, the largest is given. An NQR line leaves out the hyperfine field of that order, which would split it.", "The remaining notes are on the crystal's structure and ground state.", "r²SCAN puts the magnetic metals Cr, Fe and Co too low in energy beside many of their compounds, so one that has been made can seem unstable, most of all where that element is among its competing phases.", "r²SCAN can give a metal moments that are too large, or that the real one lacks, and can choose the wrong order."], "caution": "Some of these results are doubtful; see the notes after them.", "structure": {"origin_choice": 2, "cell": {"a": 2.669, "b": 3.639, "c": 5.231}, "sites": [["Co", "2a", 0.25, 0.25, 0.1161], ["Ir", "2a", 0.25, 0.25, 0.6367]], "relaxed_in": "r²SCAN", "starting_structure": "a calculated one from the Alexandria database"}, "values": {"sites": {"Co": {"Vzz_1e21_V_per_m2": 2.08, "asymmetry": 0.2, "isotope": "59Co", "quadrupole_coupling_size_MHz": 21.1, "highest_NQR_line_MHz": 4.5}, "Ir": {"Vzz_1e21_V_per_m2": 5.74, "asymmetry": 0.96, "Vzz_axis": "along b", "isotope": "191Ir", "quadrupole_coupling_size_MHz": 113, "highest_NQR_line_MHz": 64.9}}}, "ground_state": {"method": "r²SCAN", "program": "dft", "energy_above_hull_meV_per_atom": 59, "magnetic_order": "antiferromagnetic"}, "notes_on_the_results": {"notes": ["By Löwdin's projections in the DFT code, Ir's d orbitals hold 7.97 electrons, and dxy + dx²−y² − (dxz + dyz)/2 − dz² is −0.01, with z along the axis of Vzz. These counts move charge from anions to cations, so they compare only between sites with like neighbours, and to about 0.03 electron. A positive imbalance makes Vzz more positive, but uneven p orbitals, which aren't counted, often outweigh it.", "The gradient at Ir is less sure than the known error says.", "At Co, a coarser mesh of k-points may change the gradient by up to a quarter, or by 0.04 × 10²¹ V/m² where it is small.", "Where the asymmetry is near 1, Vzz's sign and axis say little.", "The remaining notes are on the crystal's structure and ground state.", "Another structure of this formula, one from the Materials Project in space group P-6m2, lies 48 meV per atom below the crystal."]}, "run_times": {"this_property": ["r²SCAN single point with electric field gradients (8 atoms, 3,910 k-points, spin-polarised): 99 s on 16 vCPUs (Intel Xeon).", "r²SCAN single point with electric field gradients on a coarser k-mesh as a check (8 atoms, 1,728 k-points, spin-polarised): 28 s on 16 vCPUs (Intel Xeon).", "r²SCAN single point (8 atoms, 864 k-points, spin-polarised): 40 s on 16 vCPUs (Intel Xeon).", "Together these used 45 vCPU-minutes."]}}